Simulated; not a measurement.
{"formula": "CaCO3", "space_group": "Pnma", "property": "point defect", "of": {"defect": "Pr on Ca's site"}, "method": {"name": "HSE06 supercell at one k-point, with the atoms held where r²SCAN left them after a search in PBEsol, and corrected for its size, with the 4f electrons of Pr held in the core, as many as Pr³⁺ has", "program": "VASP 6.6.1, with our DFT code for the band gap and the permittivities, and pydefect 0.10.1 for the correction", "known_error": "This sort of defect wasn't checked systematically, but donors' levels deeper than 0.1 eV were 0.3 eV from measured ones on average, and anion vacancies' 0.5 eV; any level at which the 4f shell of Pr gains or loses an electron is missing, and so is any charge that needs one."}, "notes": ["Charges from +1 to −3 were calculated, in a supercell of 80 atoms whose images lie 9.9 Å apart. There, at one mean-value k-point, away from Γ, VASP relaxed 19 defect structures with PBEsol, and then, with r²SCAN, the best at each charge that the defect held. A relaxation stops, often at its first step in the second functional, once it is predicted to gain under 4 meV more in the first or 8 meV in the second, and that gain is counted. One that runs out of steps may have up to 50 meV left. The size correction (after Kumagai and Oba) uses a static permittivity of 6.9 to 12.1 by axis.", "The 4f electrons of Pr are held in the core, so any band edge, level or trapping that they would bring is left out.", "This Pr has its usual valence at a charge of +1, so at −1 and −3 the last electrons may be trapped on the host's atoms beside it. Only the nearest neighbours are listed, so longer bonds may be left out.", "The remaining notes are on the crystal's structure and ground state.", "The gap in r²SCAN is typically 20 to 30% too narrow, by our tests."], "caution": "Some of these results are doubtful; see the notes after them.", "structure": {"cell": {"a": 5.694, "b": 4.956, "c": 7.945}, "sites": [["Ca", "4c", 0.2404, 0.25, 0.0848], ["C", "4c", 0.0866, 0.25, 0.7377], ["O", "4c", 0.0972, 0.25, 0.5769], ["O", "8d", 0.0884, 0.0258, 0.8195]], "relaxed_in": "r²SCAN", "starting_structure": "a measured one from the Crystallography Open Database"}, "values": {"host_band_gap_eV": 6.22, "stable_charges": null, "transition_levels": [{"charges": "+1/-1", "above_valence_band_eV": 4.33, "below_conduction_band_eV": 1.89}, {"charges": "-1/-3", "above_valence_band_eV": null, "below_conduction_band_eV": null}]}, "ground_state": {"method": "r²SCAN", "program": "our DFT code", "energy_above_hull_meV_per_atom": 0, "magnetic_order": "none"}, "notes_on_the_results": {"notes": ["VASP then ran HSE06 on five of the defect's structures and on the perfect cell, with the atoms held. Those are the states that were stable in r²SCAN or might become so, and the hybrid hasn't tested any other charge. The valence-band top is the perfect cell's highest level, moved by r²SCAN's step from its k-point to the true top, and the gap of 6.2 eV is HSE06's by our DFT code.", "The study in r²SCAN has these doubts. At a charge of −3, but for the move of the conduction-band bottom to HSE06's, electrons are bound hardly more deeply than in the perfect crystal, if at all, and may lie on the host. So that charge isn't counted. Whether a charge more negative than −1 is stable isn't known, since that turns on an energy that this method can't give. The hybrid ran only on its structures, so a level beside a charge of −3 isn't settled here either.", "As the Fermi level rises through the gap, the defect's charge seems to go from +1 to −1, then −3. (+1/−1) lies 4.33 eV above the valence-band top and 1.89 eV below the conduction-band bottom. It takes more than one electron at once (negative U), and there the charge 0 lies 0.99 eV higher. (−1/−3) isn't settled, and came out 4.90 eV above the valence-band top and 1.32 eV below the conduction-band bottom. It takes more than one electron at once (negative U), and there the charge −2 lies 1.12 eV higher.", "Counting from the valence-band top, the study from r²SCAN's energies, in the same gap, has (+1/−1) at 4.28 eV; (−1/−3) at 4.86 eV. Not all of that study's levels are settled.", "At a charge of +1, it has 9 O at 2.43 to 2.60 Å and 3 C at 2.93 Å, where Ca had 9 O at 2.40 to 2.65 Å and 3 C at 2.89 to 2.93 Å. At a charge of −1, it has 9 O at 2.39 to 2.65 Å and 3 C at 2.92 to 3.00 Å, where Ca had 9 O at 2.40 to 2.65 Å and 3 C at 2.89 to 2.93 Å. At a charge of −3, it has 9 O at 2.32 to 2.65 Å and 3 C at 2.83 to 3.03 Å, where Ca had 9 O at 2.40 to 2.65 Å and 3 C at 2.89 to 2.93 Å.", "HSE06 often makes so wide a gap too narrow, by a few tenths of an eV or, in the widest, by over 2 eV, so levels may lie further from one edge or both than is given, and one just inside the true gap may be missed."]}, "run_times": {"this_property": ["Our DFT code, r²SCAN single point (20 atoms, 54 k-points): 15 s on 4 vCPUs (Intel Xeon).", "Our DFT code, HSE06 single point with band energies (20 atoms, 24 k-points, bands at 1 k-point): 47 s on 16 vCPUs (Intel Xeon).", "Our DFT code, r²SCAN single point with band energies (20 atoms, 90 k-points, bands at 4 k-points): 27 s on 4 vCPUs (Intel Xeon).", "Our DFT code, r²SCAN DFPT Γ-point phonons, permittivity and Born charges with their ground state (20 atoms, 54 k-points, further k-points of its own for the field's response): 48 s on 16 vCPUs (Intel Xeon).", "pydefect, finite-size charge corrections, 25 runs: 2 to 3 s each on 4 vCPUs, summing to 58 s.", "Its runs, timed or not, include those on the perfect crystal, and the semilocal search for the defect's structures."]}}